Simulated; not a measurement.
{"material": "amorphous Pr₀.₇Ga₀.₃O₁.₅ on GaN", "family": "amorphous insulators on GaN and silicon carbide", "design": {"channel": "GaN", "host": "Pr", "guest": "Ga", "share": 0.3, "nitrogen": 0}, "what": "one periodic stack of amorphous Pr₀.₇Ga₀.₃O₁.₅ and GaN(0001), with two interfaces", "formula": "Ga132Pr28H18N120O69", "method": "Quenched from the melt with the learned potential PET-MAD, and partly relaxed in r²SCAN (our DFT code) with the channel's inner planes held. The barriers use this stack's line-up, HSE06 edges for the channel, and dielectric-dependent PBE0 edges for the vibrating glass. The channel is two mirrored halves, whose backs are capped with hydrogen and face each other across a gap.", "check_against_measurements": {"summary": "Barriers for holes were compared with 18 photoemission values from three groups, mostly of simple oxides on GaN. A change of insulator within one group's values was 0.63 eV off, against 1.03 eV for predicting no change, but among the metal oxides alone it was hardly better than predicting no change. Barriers for electrons failed the same check (1.6 eV off, no better than no change), and oxynitrides, the interface's own dipole and the other properties are unchecked.", "properties": {"barrier for holes": {"bar": "missed, with an error in a change of 0.63 eV, where 0.5 was allowed and predicting no change gives 1.03", "least_change_taken_as_resolved": "0.65 eV"}}, "failed": {"barrier for electrons": "an error in a change of 1.63 eV, against a bar of 0.50 and 1.60 for predicting no change"}}, "known_limit": "Against 12 measured cases on GaN and SiC, ten of this method's conduction edges were within about 0.8 eV, as often high as low. MgO's was about 3 eV too low, and that of an oxide of Al and Ti 1.5 eV too high. So a change in the barrier for electrons between insulators was no better than predicting none. Where our DFT code holds a lanthanide's 4f shell in the core, it uses pslibrary's PAW files with an added f projector. That projector was set by agreement with VASP, so a repeat in VASP isn't wholly independent.", "caveats": ["The learned potential treated Pr as La. DFT has Pr with its 4f shell in the core, so the edges leave out any 4f levels.", "By our own rule, a cell is partly crystallised if its cations' strongest Bragg peak is over half a perfect crystal's. Glassy ones have 0.15 to 0.4 of it, and some lie between.", "The hybrid's gaps of these glasses can miss those of real films by about 2 eV either way. Silica's is 9.9 eV against a measured 8.9 (Afanas'ev and Stesmans, 2000), and MgO's barriers on GaN are 2.3 eV for holes and 0.1 for electrons, against a measured 1.2 and 2.8 (Supardan and colleagues, 2019)."], "quench_ps": 13.8, "partly_crystallised": false, "strongest_bragg_peak_of_the_cations": 0.281, "barriers_ev": {"electrons": 1.447, "holes": 0.551}, "r2scan_gap_at_one_k_point_ev": 2.169, "largest_force_left_ev_angstrom": 0.119, "structure_from_learned_potential": {"lattice_angstrom": [[9.567, 5.524, 0.0], [-9.567, 5.524, 0.0], [0.0, 0.0, 46.635]], "sites_fractional": [["Ga", 0.008, 0.5026, 0.6036], ["Ga", 0.1706, 0.8348, 0.6029], ["Ga", 0.0037, 0.0002, 0.6039], ["Ga", 0.1637, 0.3287, 0.6019], ["Ga", 0.3408, 0.6777, 0.6032], ["Ga", 0.339, 0.1678, 0.5901], ["Ga", 0.4948, 0.5012, 0.6077], ["Ga", 0.675, 0.841, 0.6043], ["Ga", 0.5055, 0.006, 0.6005], ["Ga", 0.6765, 0.3395, 0.6014], ["Ga", 0.8323, 0.6667, 0.5939], ["Ga", 0.8301, 0.1681, 0.5993], ["N", 0.1717, 0.671, 0.5883], ["N", 0.3342, 0.998, 0.5861], ["N", 0.1684, 0.1648, 0.587], ["N", 0.3325, 0.5023, 0.59], ["N", 0.509, 0.8397, 0.5885], ["N", 0.5053, 0.3408, 0.5895], ["N", 0.6624, 0.6644, 0.5895], ["N", 0.8407, 0.0024, 0.588], ["N", 0.6656, 0.1719, 0.5856], ["N", 0.8419, 0.5048, 0.5874], ["N", 0.002, 0.8342, 0.5884], ["N", 0.0012, 0.3342, 0.5877], ["Ga", 0.1673, 0.6666, 0.5466], ["Ga", 0.3333, 0.9964, 0.5443], ["Ga", 0.1633, 0.1665, 0.5448], ["Ga", 0.3333, 0.5009, 0.5474], ["Ga", 0.5012, 0.8337, 0.5465], ["Ga", 0.5045, 0.3387, 0.5456], ["Ga", 0.6635, 0.6666, 0.5462], ["Ga", 0.8337, 0.9997, 0.5464], ["Ga", 0.6664, 0.1669, 0.545], ["Ga", 0.8354, 0.4992, 0.5451], ["Ga", 0.0025, 0.8358, 0.5456], ["Ga", 0.0002, 0.3338, 0.546], ["N", 0.0, 0.5, 0.5322], ["N", 0.1667, 0.8333, 0.5322], ["N", 0.0, 0.0, 0.5322], ["N", 0.1667, 0.3333, 0.5322], ["N", 0.3333, 0.6667, 0.5322], ["N", 0.3333, 0.1667, 0.5322], ["N", 0.5, 0.5, 0.5322], ["N", 0.6667, 0.8333, 0.5322], ["N", 0.5, 0.0, 0.5322], ["N", 0.6667, 0.3333, 0.5322], ["N", 0.8333, 0.6667, 0.5322], ["N", 0.8333, 0.1667, 0.5322], ["Ga", 0.0, 0.5, 0.4903], ["Ga", 0.1667, 0.8333, 0.4903], ["Ga", 0.0, 0.0, 0.4903], ["Ga", 0.1667, 0.3333, 0.4903], ["Ga", 0.3333, 0.6667, 0.4903], ["Ga", 0.3333, 0.1667, 0.4903], ["Ga", 0.5, 0.5, 0.4903], ["Ga", 0.6667, 0.8333, 0.4903], ["Ga", 0.5, 0.0, 0.4903], ["Ga", 0.6667, 0.3333, 0.4903], ["Ga", 0.8333, 0.6667, 0.4903], ["Ga", 0.8333, 0.1667, 0.4903], ["N", 0.1667, 0.6667, 0.4765], ["N", 0.3333, 1.0, 0.4765], ["N", 0.1667, 0.1667, 0.4765], ["N", 0.3333, 0.5, 0.4765], ["N", 0.5, 0.8333, 0.4765], ["N", 0.5, 0.3333, 0.4765], ["N", 0.6667, 0.6667, 0.4765], ["N", 0.8333, 1.0, 0.4765], ["N", 0.6667, 0.1667, 0.4765], ["N", 0.8333, 0.5, 0.4765], ["N", 0.0, 0.8333, 0.4765], ["N", 1.0, 0.3333, 0.4765], ["Ga", 0.1667, 0.6667, 0.4346], ["Ga", 0.3333, 1.0, 0.4346], ["Ga", 0.1667, 0.1667, 0.4346], ["Ga", 0.3333, 0.5, 0.4346], ["Ga", 0.5, 0.8333, 0.4346], ["Ga", 0.5, 0.3333, 0.4346], ["Ga", 0.6667, 0.6667, 0.4346], ["Ga", 0.8333, 1.0, 0.4346], ["Ga", 0.6667, 0.1667, 0.4346], ["Ga", 0.8333, 0.5, 0.4346], ["Ga", 0.0, 0.8333, 0.4346], ["Ga", 1.0, 0.3333, 0.4346], ["N", 0.0, 0.5, 0.4208], ["N", 0.1667, 0.8333, 0.4208], ["N", 0.0, 0.0, 0.4208], ["N", 0.1667, 0.3333, 0.4208], ["N", 0.3333, 0.6667, 0.4208], ["N", 0.3333, 0.1667, 0.4208], ["N", 0.5, 0.5, 0.4208], ["N", 0.6667, 0.8333, 0.4208], ["N", 0.5, 0.0, 0.4208], ["N", 0.6667, 0.3333, 0.4208], ["N", 0.8333, 0.6667, 0.4208], ["N", 0.8333, 0.1667, 0.4208], ["Ga", 0.0, 0.5, 0.3789], ["Ga", 0.1667, 0.8333, 0.3789], ["Ga", 0.0, 0.0, 0.3789], ["Ga", 0.1667, 0.3333, 0.3789], ["Ga", 0.3333, 0.6667, 0.3789], ["Ga", 0.3333, 0.1667, 0.3789], ["Ga", 0.5, 0.5, 0.3789], ["Ga", 0.6667, 0.8333, 0.3789], ["Ga", 0.5, 0.0, 0.3789], ["Ga", 0.6667, 0.3333, 0.3789], ["Ga", 0.8333, 0.6667, 0.3789], ["Ga", 0.8333, 0.1667, 0.3789], ["N", 0.1667, 0.6667, 0.3652], ["N", 0.3333, 1.0, 0.3652], ["N", 0.1667, 0.1667, 0.3652], ["N", 0.3333, 0.5, 0.3652], ["N", 0.5, 0.8333, 0.3652], ["N", 0.5, 0.3333, 0.3652], ["N", 0.6667, 0.6667, 0.3652], ["N", 0.8333, 1.0, 0.3652], ["N", 0.6667, 0.1667, 0.3652], ["N", 0.8333, 0.5, 0.3652], ["N", 0.0, 0.8333, 0.3652], ["N", 1.0, 0.3333, 0.3652], ["H", 0.3333, 1.0, 0.3433], ["H", 0.1667, 0.1667, 0.3433], ["H", 0.3333, 0.5, 0.3433], ["H", 0.5, 0.8333, 0.3433], ["H", 0.6667, 0.6667, 0.3433], ["H", 0.6667, 0.1667, 0.3433], ["H", 0.8333, 0.5, 0.3433], ["H", 0.0, 0.8333, 0.3433], ["H", 1.0, 0.3333, 0.3433], ["Ga", 0.0037, 0.496, 0.003], ["Ga", 0.1643, 0.8262, 0.0017], ["Ga", 0.9983, 0.9915, 0.0014], ["Ga", 0.1619, 0.3262, 0.9986], ["Ga", 0.3383, 0.6625, 0.9967], ["Ga", 0.3337, 0.1653, 0.0104], ["Ga", 0.4954, 0.4916, 0.9968], ["Ga", 0.6657, 0.8276, 0.9989], ["Ga", 0.5041, 0.9983, 0.999], ["Ga", 0.6649, 0.3285, 0.0022], ["Ga", 0.8322, 0.6572, 0.9992], ["Ga", 0.8326, 0.1648, 0.0013], ["N", 0.1738, 0.6637, 0.0137], ["N", 0.3351, 0.997, 0.0141], ["N", 0.1636, 0.1609, 0.0145], ["N", 0.3308, 0.4934, 0.0122], ["N", 0.5009, 0.83, 0.0124], ["N", 0.5008, 0.3324, 0.0151], ["N", 0.6637, 0.6592, 0.0121], ["N", 0.8312, 0.9952, 0.0133], ["N", 0.665, 0.162, 0.0148], ["N", 0.8337, 0.4958, 0.0146], ["N", 0.9965, 0.8247, 0.0147], ["N", 0.0002, 0.3271, 0.0151], ["Ga", 0.1686, 0.6659, 0.0556], ["Ga", 0.334, 0.9973, 0.0569], ["Ga", 0.1638, 0.1666, 0.057], ["Ga", 0.3331, 0.4995, 0.0544], ["Ga", 0.4998, 0.8322, 0.0549], ["Ga", 0.5028, 0.3367, 0.0571], ["Ga", 0.6662, 0.6657, 0.0547], ["Ga", 0.8322, 0.9991, 0.0555], ["Ga", 0.6664, 0.1658, 0.0561], ["Ga", 0.8338, 0.5006, 0.0561], ["Ga", 0.9989, 0.8316, 0.0561], ["Ga", 0.0002, 0.3323, 0.0563], ["N", 0.0, 0.5, 0.0694], ["N", 0.1667, 0.8333, 0.0694], ["N", 0.0, 0.0, 0.0694], ["N", 0.1667, 0.3333, 0.0694], ["N", 0.3333, 0.6667, 0.0694], ["N", 0.3333, 0.1667, 0.0694], ["N", 0.5, 0.5, 0.0694], ["N", 0.6667, 0.8333, 0.0694], ["N", 0.5, 0.0, 0.0694], ["N", 0.6667, 0.3333, 0.0694], ["N", 0.8333, 0.6667, 0.0694], ["N", 0.8333, 0.1667, 0.0694], ["Ga", 0.0, 0.5, 0.1114], ["Ga", 0.1667, 0.8333, 0.1114], ["Ga", 0.0, 0.0, 0.1114], ["Ga", 0.1667, 0.3333, 0.1114], ["Ga", 0.3333, 0.6667, 0.1114], ["Ga", 0.3333, 0.1667, 0.1114], ["Ga", 0.5, 0.5, 0.1114], ["Ga", 0.6667, 0.8333, 0.1114], ["Ga", 0.5, 0.0, 0.1114], ["Ga", 0.6667, 0.3333, 0.1114], ["Ga", 0.8333, 0.6667, 0.1114], ["Ga", 0.8333, 0.1667, 0.1114], ["N", 0.1667, 0.6667, 0.1251], ["N", 0.3333, 1.0, 0.1251], ["N", 0.1667, 0.1667, 0.1251], ["N", 0.3333, 0.5, 0.1251], ["N", 0.5, 0.8333, 0.1251], ["N", 0.5, 0.3333, 0.1251], ["N", 0.6667, 0.6667, 0.1251], ["N", 0.8333, 1.0, 0.1251], ["N", 0.6667, 0.1667, 0.1251], ["N", 0.8333, 0.5, 0.1251], ["N", 0.0, 0.8333, 0.1251], ["N", 1.0, 0.3333, 0.1251], ["Ga", 0.1667, 0.6667, 0.1671], ["Ga", 0.3333, 1.0, 0.1671], ["Ga", 0.1667, 0.1667, 0.1671], ["Ga", 0.3333, 0.5, 0.1671], ["Ga", 0.5, 0.8333, 0.1671], ["Ga", 0.5, 0.3333, 0.1671], ["Ga", 0.6667, 0.6667, 0.1671], ["Ga", 0.8333, 1.0, 0.1671], ["Ga", 0.6667, 0.1667, 0.1671], ["Ga", 0.8333, 0.5, 0.1671], ["Ga", 0.0, 0.8333, 0.1671], ["Ga", 1.0, 0.3333, 0.1671], ["N", 0.0, 0.5, 0.1808], ["N", 0.1667, 0.8333, 0.1808], ["N", 0.0, 0.0, 0.1808], ["N", 0.1667, 0.3333, 0.1808], ["N", 0.3333, 0.6667, 0.1808], ["N", 0.3333, 0.1667, 0.1808], ["N", 0.5, 0.5, 0.1808], ["N", 0.6667, 0.8333, 0.1808], ["N", 0.5, 0.0, 0.1808], ["N", 0.6667, 0.3333, 0.1808], ["N", 0.8333, 0.6667, 0.1808], ["N", 0.8333, 0.1667, 0.1808], ["Ga", 0.0, 0.5, 0.2228], ["Ga", 0.1667, 0.8333, 0.2228], ["Ga", 0.0, 0.0, 0.2228], ["Ga", 0.1667, 0.3333, 0.2228], ["Ga", 0.3333, 0.6667, 0.2228], ["Ga", 0.3333, 0.1667, 0.2228], ["Ga", 0.5, 0.5, 0.2228], ["Ga", 0.6667, 0.8333, 0.2228], ["Ga", 0.5, 0.0, 0.2228], ["Ga", 0.6667, 0.3333, 0.2228], ["Ga", 0.8333, 0.6667, 0.2228], ["Ga", 0.8333, 0.1667, 0.2228], ["N", 0.1667, 0.6667, 0.2365], ["N", 0.3333, 1.0, 0.2365], ["N", 0.1667, 0.1667, 0.2365], ["N", 0.3333, 0.5, 0.2365], ["N", 0.5, 0.8333, 0.2365], ["N", 0.5, 0.3333, 0.2365], ["N", 0.6667, 0.6667, 0.2365], ["N", 0.8333, 1.0, 0.2365], ["N", 0.6667, 0.1667, 0.2365], ["N", 0.8333, 0.5, 0.2365], ["N", 0.0, 0.8333, 0.2365], ["N", 1.0, 0.3333, 0.2365], ["H", 0.3333, 1.0, 0.2584], ["H", 0.1667, 0.1667, 0.2584], ["H", 0.3333, 0.5, 0.2584], ["H", 0.5, 0.8333, 0.2584], ["H", 0.6667, 0.6667, 0.2584], ["H", 0.6667, 0.1667, 0.2584], ["H", 0.8333, 0.5, 0.2584], ["H", 0.0, 0.8333, 0.2584], ["H", 1.0, 0.3333, 0.2584], ["O", 0.7774, 0.6015, 0.6812], ["Pr", 0.9632, 0.4046, 0.8752], ["O", 0.4996, 0.2242, 0.6776], ["Pr", 0.1314, 0.3182, 0.7325], ["O", 0.4689, 0.75, 0.8451], ["Pr", 0.9001, 0.1017, 0.6684], ["O", 0.3292, 0.3236, 0.8435], ["O", 0.9997, 0.7582, 0.738], ["O", 0.0004, 0.4832, 0.964], ["O", 0.9593, 0.776, 0.8079], ["O", 0.6432, 0.5971, 0.8056], ["O", 0.1272, 0.6728, 0.6925], ["Pr", 0.8872, 0.9031, 0.7443], ["O", 0.5459, 0.8603, 0.7103], ["O", 0.1529, 0.2869, 0.6405], ["O", 0.88, 0.8801, 0.9098], ["Pr", 0.6033, 0.414, 0.9219], ["Pr", 0.2282, 0.4934, 0.6654], ["O", 0.1286, 0.3247, 0.7821], ["O", 0.2129, 0.9788, 0.6939], ["O", 0.3661, 0.6531, 0.9573], ["Pr", 0.9759, 0.8277, 0.8705], ["O", 0.2197, 0.7505, 0.8184], ["O", 0.0161, 0.6473, 0.8753], ["O", 0.4552, 0.6866, 0.7719], ["Pr", 0.6702, 0.2682, 0.825], ["O", 0.9902, 0.9741, 0.9623], ["O", 0.7316, 0.1821, 0.6881], ["Ga", 0.5894, 0.0473, 0.9254], ["O", 0.4929, 0.0049, 0.9599], ["O", 0.4855, 0.0319, 0.6387], ["O", 0.443, 0.1538, 0.7374], ["O", 0.183, 0.8597, 0.6413], ["Pr", 0.625, 0.6995, 0.6791], ["Ga", 0.1307, 0.7016, 0.7315], ["Pr", 0.9936, 0.8053, 0.6748], ["O", 0.668, 0.3295, 0.963], ["O", 0.1361, 0.2869, 0.9603], ["Pr", 0.8469, 0.5517, 0.765], ["O", 0.0468, 0.5307, 0.751], ["Ga", 0.265, 0.093, 0.7252], ["Pr", 0.3062, 0.0504, 0.9414], ["O", 0.1332, 0.0919, 0.7499], ["O", 0.8081, 0.1945, 0.8447], ["O", 0.7566, 0.1063, 0.9063], ["O", 0.027, 0.3357, 0.6921], ["Pr", 0.6548, 0.1257, 0.7339], ["O", 0.5075, 0.8663, 0.9079], ["Pr", 0.2838, 0.4338, 0.9254], ["Pr", 0.2833, 0.7656, 0.8699], ["Pr", 0.2892, 0.1734, 0.6582], ["O", 0.7058, 0.8427, 0.6426], ["O", 0.1864, 0.5708, 0.9026], ["Pr", 0.9521, 0.1192, 0.9287], ["O", 0.4296, 0.3943, 0.765], ["O", 0.8441, 0.4266, 0.9153], ["O", 0.1877, 0.9526, 0.8497], ["Ga", 0.4185, 0.7188, 0.7337], ["O", 0.3087, 0.7945, 0.7472], ["O", 0.5212, 0.6077, 0.9061], ["O", 0.2166, 0.9032, 0.9052], ["O", 0.4677, 0.4939, 0.6468], ["Ga", 0.5196, 0.7389, 0.9323], ["O", 0.8857, 0.4251, 0.8041], ["O", 0.8827, 0.13, 0.7455], ["O", 0.2792, 0.2542, 0.7028], ["O", 0.3504, 0.5578, 0.7118], ["Pr", 0.4447, 0.8989, 0.7973], ["O", 0.8223, 0.1787, 0.9617], ["Ga", 0.8403, 0.8133, 0.9461], ["O", 0.7172, 0.3574, 0.6394], ["O", 0.7338, 0.374, 0.7321], ["Ga", 0.5451, 0.5827, 0.7714], ["Ga", 0.1445, 0.2772, 0.8515], ["O", 0.1726, 0.8355, 0.9632], ["Pr", 0.3501, 0.8673, 0.6745], ["O", 0.8363, 0.6559, 0.9585], ["Ga", 0.8319, 0.3429, 0.9497], ["Pr", 0.0667, 0.6621, 0.9297], ["Pr", 0.8811, 0.4424, 0.6809], ["Ga", 0.6289, 0.1845, 0.6567], ["O", 0.7556, 0.7887, 0.8511], ["O", 0.5146, 0.1525, 0.9119], ["O", 0.1373, 0.4385, 0.8418], ["Pr", 0.3832, 0.1546, 0.8704], ["O", 0.7805, 0.1445, 0.6365], ["O", 0.8578, 0.8987, 0.6963], ["O", 0.0312, 0.5031, 0.642], ["O", 0.5968, 0.3778, 0.8627], ["Pr", 0.8934, 0.1555, 0.797], ["Ga", 0.7919, 0.7792, 0.8127], ["Pr", 0.1379, 0.5295, 0.7971], ["O", 0.3593, 0.7093, 0.6425], ["O", 0.5056, 0.0313, 0.8455], ["Pr", 0.5225, 0.5647, 0.8527], ["O", 0.6467, 0.1094, 0.7871], ["O", 0.6786, 0.8225, 0.9575], ["Pr", 0.536, 0.3804, 0.7166], ["O", 0.7908, 0.9128, 0.7907], ["O", 0.0508, 0.1253, 0.8276], ["O", 0.0277, 0.0017, 0.6431], ["O", 0.349, 0.2601, 0.9114], ["Ga", 0.152, 0.8748, 0.8133], ["O", 0.0829, 0.2639, 0.8897], ["Pr", 0.669, 0.9606, 0.8645], ["O", 0.6858, 0.6362, 0.7443], ["O", 0.3009, 0.0145, 0.7943], ["O", 0.4787, 0.45, 0.9589], ["Pr", 0.2638, 0.2095, 0.793]]}, "structure_after_r2scan": {"lattice_angstrom": [[9.567, 5.524, 0.0], [-9.567, 5.524, 0.0], [0.0, 0.0, 46.635]], "sites_fractional": [["Ga", 0.0064, 0.5049, 0.6036], ["Ga", 0.1681, 0.8397, 0.6037], ["Ga", 0.9987, 0.0029, 0.6049], ["Ga", 0.1629, 0.3322, 0.6022], ["Ga", 0.3381, 0.6821, 0.6036], ["Ga", 0.3381, 0.1684, 0.5911], ["Ga", 0.4928, 0.5058, 0.6081], ["Ga", 0.6726, 0.8427, 0.6039], ["Ga", 0.5054, 0.0086, 0.6011], ["Ga", 0.6745, 0.3412, 0.602], ["Ga", 0.8304, 0.6682, 0.5952], ["Ga", 0.829, 0.1701, 0.6001], ["N", 0.1693, 0.6754, 0.5885], ["N", 0.3339, 0.9994, 0.5861], ["N", 0.1675, 0.1666, 0.5877], ["N", 0.3308, 0.5062, 0.59], ["N", 0.5068, 0.8419, 0.5884], ["N", 0.503, 0.343, 0.5897], ["N", 0.6608, 0.6658, 0.5894], ["N", 0.8384, 0.005, 0.5878], ["N", 0.6647, 0.1743, 0.5858], ["N", 0.8398, 0.5062, 0.5875], ["N", 0.9987, 0.8373, 0.5888], ["N", 0.0002, 0.3364, 0.5877], ["Ga", 0.1672, 0.6675, 0.547], ["Ga", 0.3335, 0.9967, 0.5448], ["Ga", 0.1633, 0.1665, 0.5454], ["Ga", 0.3331, 0.5015, 0.5477], ["Ga", 0.5009, 0.834, 0.5467], ["Ga", 0.5041, 0.3388, 0.5461], ["Ga", 0.6634, 0.6666, 0.5466], ["Ga", 0.8338, 0.0002, 0.5466], ["Ga", 0.6662, 0.167, 0.5454], ["Ga", 0.8353, 0.4997, 0.5456], ["Ga", 0.0018, 0.8357, 0.5462], ["Ga", 0.9999, 0.334, 0.5464], ["N", 0.0, 0.5, 0.5322], ["N", 0.1667, 0.8333, 0.5322], ["N", 0.0, 0.0, 0.5322], ["N", 0.1667, 0.3333, 0.5322], ["N", 0.3333, 0.6667, 0.5322], ["N", 0.3333, 0.1667, 0.5322], ["N", 0.5, 0.5, 0.5322], ["N", 0.6667, 0.8333, 0.5322], ["N", 0.5, 0.0, 0.5322], ["N", 0.6667, 0.3333, 0.5322], ["N", 0.8333, 0.6667, 0.5322], ["N", 0.8333, 0.1667, 0.5322], ["Ga", 0.0, 0.5, 0.4903], ["Ga", 0.1667, 0.8333, 0.4903], ["Ga", 0.0, 0.0, 0.4903], ["Ga", 0.1667, 0.3333, 0.4903], ["Ga", 0.3333, 0.6667, 0.4903], ["Ga", 0.3333, 0.1667, 0.4903], ["Ga", 0.5, 0.5, 0.4903], ["Ga", 0.6667, 0.8333, 0.4903], ["Ga", 0.5, 0.0, 0.4903], ["Ga", 0.6667, 0.3333, 0.4903], ["Ga", 0.8333, 0.6667, 0.4903], ["Ga", 0.8333, 0.1667, 0.4903], ["N", 0.1667, 0.6667, 0.4765], ["N", 0.3333, 1.0, 0.4765], ["N", 0.1667, 0.1667, 0.4765], ["N", 0.3333, 0.5, 0.4765], ["N", 0.5, 0.8333, 0.4765], ["N", 0.5, 0.3333, 0.4765], ["N", 0.6667, 0.6667, 0.4765], ["N", 0.8333, 1.0, 0.4765], ["N", 0.6667, 0.1667, 0.4765], ["N", 0.8333, 0.5, 0.4765], ["N", 0.0, 0.8333, 0.4765], ["N", 1.0, 0.3333, 0.4765], ["Ga", 0.1667, 0.6667, 0.4346], ["Ga", 0.3333, 1.0, 0.4346], ["Ga", 0.1667, 0.1667, 0.4346], ["Ga", 0.3333, 0.5, 0.4346], ["Ga", 0.5, 0.8333, 0.4346], ["Ga", 0.5, 0.3333, 0.4346], ["Ga", 0.6667, 0.6667, 0.4346], ["Ga", 0.8333, 1.0, 0.4346], ["Ga", 0.6667, 0.1667, 0.4346], ["Ga", 0.8333, 0.5, 0.4346], ["Ga", 0.0, 0.8333, 0.4346], ["Ga", 1.0, 0.3333, 0.4346], ["N", 0.0, 0.5, 0.4208], ["N", 0.1667, 0.8333, 0.4208], ["N", 0.0, 0.0, 0.4208], ["N", 0.1667, 0.3333, 0.4208], ["N", 0.3333, 0.6667, 0.4208], ["N", 0.3333, 0.1667, 0.4208], ["N", 0.5, 0.5, 0.4208], ["N", 0.6667, 0.8333, 0.4208], ["N", 0.5, 0.0, 0.4208], ["N", 0.6667, 0.3333, 0.4208], ["N", 0.8333, 0.6667, 0.4208], ["N", 0.8333, 0.1667, 0.4208], ["Ga", 0.0, 0.5, 0.3789], ["Ga", 0.1667, 0.8333, 0.3789], ["Ga", 0.0, 0.0, 0.3789], ["Ga", 0.1667, 0.3333, 0.3789], ["Ga", 0.3333, 0.6667, 0.3789], ["Ga", 0.3333, 0.1667, 0.3789], ["Ga", 0.5, 0.5, 0.3789], ["Ga", 0.6667, 0.8333, 0.3789], ["Ga", 0.5, 0.0, 0.3789], ["Ga", 0.6667, 0.3333, 0.3789], ["Ga", 0.8333, 0.6667, 0.3789], ["Ga", 0.8333, 0.1667, 0.3789], ["N", 0.1667, 0.6667, 0.3652], ["N", 0.3333, 1.0, 0.3652], ["N", 0.1667, 0.1667, 0.3652], ["N", 0.3333, 0.5, 0.3652], ["N", 0.5, 0.8333, 0.3652], ["N", 0.5, 0.3333, 0.3652], ["N", 0.6667, 0.6667, 0.3652], ["N", 0.8333, 1.0, 0.3652], ["N", 0.6667, 0.1667, 0.3652], ["N", 0.8333, 0.5, 0.3652], ["N", 0.0, 0.8333, 0.3652], ["N", 1.0, 0.3333, 0.3652], ["H", 0.3333, 1.0, 0.3433], ["H", 0.1667, 0.1667, 0.3433], ["H", 0.3333, 0.5, 0.3433], ["H", 0.5, 0.8333, 0.3433], ["H", 0.6667, 0.6667, 0.3433], ["H", 0.6667, 0.1667, 0.3433], ["H", 0.8333, 0.5, 0.3433], ["H", 0.0, 0.8333, 0.3433], ["H", 1.0, 0.3333, 0.3433], ["Ga", 0.0021, 0.496, 0.0023], ["Ga", 0.1625, 0.8251, 0.0006], ["Ga", 0.9986, 0.993, 0.0009], ["Ga", 0.1598, 0.3264, 0.9979], ["Ga", 0.3385, 0.6625, 0.9961], ["Ga", 0.3337, 0.1665, 0.0091], ["Ga", 0.4929, 0.4906, 0.9962], ["Ga", 0.665, 0.8279, 0.9982], ["Ga", 0.5025, 0.9995, 0.9979], ["Ga", 0.6632, 0.3289, 0.0021], ["Ga", 0.8311, 0.6577, 0.9988], ["Ga", 0.8313, 0.1642, 0.0006], ["N", 0.1731, 0.6633, 0.0133], ["N", 0.3333, 0.9969, 0.0134], ["N", 0.1637, 0.1621, 0.0141], ["N", 0.329, 0.4931, 0.0122], ["N", 0.5007, 0.8314, 0.0119], ["N", 0.4999, 0.3331, 0.0152], ["N", 0.6623, 0.6594, 0.0118], ["N", 0.8307, 0.9953, 0.013], ["N", 0.664, 0.1619, 0.0145], ["N", 0.8327, 0.4965, 0.0145], ["N", 0.996, 0.8255, 0.0144], ["N", 0.9983, 0.327, 0.0148], ["Ga", 0.1687, 0.6659, 0.0552], ["Ga", 0.3339, 0.9974, 0.0562], ["Ga", 0.164, 0.1668, 0.0565], ["Ga", 0.3328, 0.4994, 0.0541], ["Ga", 0.4999, 0.8324, 0.0544], ["Ga", 0.5023, 0.3365, 0.0568], ["Ga", 0.666, 0.6655, 0.0543], ["Ga", 0.8319, 0.9991, 0.0552], ["Ga", 0.6663, 0.1656, 0.0557], ["Ga", 0.8338, 0.5007, 0.0559], ["Ga", 0.9988, 0.8316, 0.0556], ["Ga", 0.9999, 0.3323, 0.0559], ["N", 0.0, 0.5, 0.0694], ["N", 0.1667, 0.8333, 0.0694], ["N", 0.0, 0.0, 0.0694], ["N", 0.1667, 0.3333, 0.0694], ["N", 0.3333, 0.6667, 0.0694], ["N", 0.3333, 0.1667, 0.0694], ["N", 0.5, 0.5, 0.0694], ["N", 0.6667, 0.8333, 0.0694], ["N", 0.5, 0.0, 0.0694], ["N", 0.6667, 0.3333, 0.0694], ["N", 0.8333, 0.6667, 0.0694], ["N", 0.8333, 0.1667, 0.0694], ["Ga", 0.0, 0.5, 0.1114], ["Ga", 0.1667, 0.8333, 0.1114], ["Ga", 0.0, 0.0, 0.1114], ["Ga", 0.1667, 0.3333, 0.1114], ["Ga", 0.3333, 0.6667, 0.1114], ["Ga", 0.3333, 0.1667, 0.1114], ["Ga", 0.5, 0.5, 0.1114], ["Ga", 0.6667, 0.8333, 0.1114], ["Ga", 0.5, 0.0, 0.1114], ["Ga", 0.6667, 0.3333, 0.1114], ["Ga", 0.8333, 0.6667, 0.1114], ["Ga", 0.8333, 0.1667, 0.1114], ["N", 0.1667, 0.6667, 0.1251], ["N", 0.3333, 1.0, 0.1251], ["N", 0.1667, 0.1667, 0.1251], ["N", 0.3333, 0.5, 0.1251], ["N", 0.5, 0.8333, 0.1251], ["N", 0.5, 0.3333, 0.1251], ["N", 0.6667, 0.6667, 0.1251], ["N", 0.8333, 1.0, 0.1251], ["N", 0.6667, 0.1667, 0.1251], ["N", 0.8333, 0.5, 0.1251], ["N", 0.0, 0.8333, 0.1251], ["N", 1.0, 0.3333, 0.1251], ["Ga", 0.1667, 0.6667, 0.1671], ["Ga", 0.3333, 1.0, 0.1671], ["Ga", 0.1667, 0.1667, 0.1671], ["Ga", 0.3333, 0.5, 0.1671], ["Ga", 0.5, 0.8333, 0.1671], ["Ga", 0.5, 0.3333, 0.1671], ["Ga", 0.6667, 0.6667, 0.1671], ["Ga", 0.8333, 1.0, 0.1671], ["Ga", 0.6667, 0.1667, 0.1671], ["Ga", 0.8333, 0.5, 0.1671], ["Ga", 0.0, 0.8333, 0.1671], ["Ga", 1.0, 0.3333, 0.1671], ["N", 0.0, 0.5, 0.1808], ["N", 0.1667, 0.8333, 0.1808], ["N", 0.0, 0.0, 0.1808], ["N", 0.1667, 0.3333, 0.1808], ["N", 0.3333, 0.6667, 0.1808], ["N", 0.3333, 0.1667, 0.1808], ["N", 0.5, 0.5, 0.1808], ["N", 0.6667, 0.8333, 0.1808], ["N", 0.5, 0.0, 0.1808], ["N", 0.6667, 0.3333, 0.1808], ["N", 0.8333, 0.6667, 0.1808], ["N", 0.8333, 0.1667, 0.1808], ["Ga", 0.0, 0.5, 0.2228], ["Ga", 0.1667, 0.8333, 0.2228], ["Ga", 0.0, 0.0, 0.2228], ["Ga", 0.1667, 0.3333, 0.2228], ["Ga", 0.3333, 0.6667, 0.2228], ["Ga", 0.3333, 0.1667, 0.2228], ["Ga", 0.5, 0.5, 0.2228], ["Ga", 0.6667, 0.8333, 0.2228], ["Ga", 0.5, 0.0, 0.2228], ["Ga", 0.6667, 0.3333, 0.2228], ["Ga", 0.8333, 0.6667, 0.2228], ["Ga", 0.8333, 0.1667, 0.2228], ["N", 0.1667, 0.6667, 0.2365], ["N", 0.3333, 1.0, 0.2365], ["N", 0.1667, 0.1667, 0.2365], ["N", 0.3333, 0.5, 0.2365], ["N", 0.5, 0.8333, 0.2365], ["N", 0.5, 0.3333, 0.2365], ["N", 0.6667, 0.6667, 0.2365], ["N", 0.8333, 1.0, 0.2365], ["N", 0.6667, 0.1667, 0.2365], ["N", 0.8333, 0.5, 0.2365], ["N", 0.0, 0.8333, 0.2365], ["N", 1.0, 0.3333, 0.2365], ["H", 0.3333, 1.0, 0.2584], ["H", 0.1667, 0.1667, 0.2584], ["H", 0.3333, 0.5, 0.2584], ["H", 0.5, 0.8333, 0.2584], ["H", 0.6667, 0.6667, 0.2584], ["H", 0.6667, 0.1667, 0.2584], ["H", 0.8333, 0.5, 0.2584], ["H", 0.0, 0.8333, 0.2584], ["H", 1.0, 0.3333, 0.2584], ["O", 0.7687, 0.6139, 0.6802], ["Pr", 0.9317, 0.3826, 0.8772], ["O", 0.4853, 0.2175, 0.6793], ["Pr", 0.125, 0.3358, 0.7341], ["O", 0.4571, 0.7471, 0.8456], ["Pr", 0.8997, 0.1258, 0.6715], ["O", 0.32, 0.3415, 0.8434], ["O", 0.9824, 0.7824, 0.7357], ["O", 0.9901, 0.4802, 0.9636], ["O", 0.9449, 0.7851, 0.806], ["O", 0.6294, 0.6122, 0.8033], ["O", 0.1093, 0.6897, 0.6922], ["Pr", 0.8759, 0.9245, 0.7443], ["O", 0.5252, 0.9036, 0.7094], ["O", 0.1529, 0.2973, 0.6409], ["O", 0.8859, 0.8855, 0.9098], ["Pr", 0.5839, 0.3972, 0.9211], ["Pr", 0.2249, 0.5041, 0.6656], ["O", 0.1089, 0.355, 0.7828], ["O", 0.2017, 0.992, 0.696], ["O", 0.3719, 0.6507, 0.9573], ["Pr", 0.9608, 0.8164, 0.8699], ["O", 0.2004, 0.7692, 0.8195], ["O", 0.9925, 0.6295, 0.8754], ["O", 0.4561, 0.7249, 0.7698], ["Pr", 0.6459, 0.2713, 0.8231], ["O", 0.9932, 0.9793, 0.9618], ["O", 0.7363, 0.2055, 0.6881], ["Ga", 0.5885, 0.0495, 0.9245], ["O", 0.4877, 0.006, 0.9589], ["O", 0.4848, 0.0371, 0.639], ["O", 0.4298, 0.1804, 0.7394], ["O", 0.1771, 0.8872, 0.6412], ["Pr", 0.6178, 0.7112, 0.6793], ["Ga", 0.1163, 0.728, 0.7312], ["Pr", 0.9811, 0.8222, 0.6765], ["O", 0.6586, 0.3249, 0.9632], ["O", 0.1266, 0.2878, 0.9598], ["Pr", 0.8251, 0.5722, 0.7625], ["O", 0.0303, 0.5619, 0.7515], ["Ga", 0.2518, 0.1099, 0.7268], ["Pr", 0.2937, 0.0329, 0.9379], ["O", 0.119, 0.1117, 0.7509], ["O", 0.7906, 0.2046, 0.8428], ["O", 0.7578, 0.1201, 0.9046], ["O", 0.0276, 0.3589, 0.693], ["Pr", 0.6309, 0.1441, 0.7325], ["O", 0.5157, 0.8686, 0.9075], ["Pr", 0.2777, 0.4325, 0.9254], ["Pr", 0.2593, 0.7309, 0.8688], ["Pr", 0.2708, 0.1726, 0.6594], ["O", 0.7018, 0.8455, 0.6416], ["O", 0.1749, 0.5651, 0.9058], ["Pr", 0.9493, 0.1197, 0.9275], ["O", 0.3979, 0.4178, 0.7625], ["O", 0.8247, 0.4241, 0.9162], ["O", 0.1511, 0.9837, 0.8481], ["Ga", 0.4104, 0.7518, 0.7325], ["O", 0.2946, 0.8204, 0.7465], ["O", 0.5151, 0.5993, 0.906], ["O", 0.2042, 0.8869, 0.9009], ["O", 0.4633, 0.5065, 0.647], ["Ga", 0.5215, 0.7369, 0.9316], ["O", 0.8509, 0.4331, 0.8009], ["O", 0.8764, 0.1473, 0.7433], ["O", 0.2632, 0.2676, 0.7027], ["O", 0.3631, 0.5983, 0.7089], ["Pr", 0.4225, 0.9095, 0.7961], ["O", 0.8167, 0.1743, 0.961], ["Ga", 0.8439, 0.8171, 0.946], ["O", 0.7069, 0.3639, 0.6401], ["O", 0.7186, 0.3935, 0.7301], ["Ga", 0.5268, 0.6034, 0.7695], ["Ga", 0.1383, 0.304, 0.851], ["O", 0.1632, 0.8251, 0.9622], ["Pr", 0.3367, 0.8789, 0.6744], ["O", 0.8349, 0.6577, 0.9583], ["Ga", 0.8217, 0.3385, 0.9499], ["Pr", 0.0469, 0.6523, 0.9282], ["Pr", 0.8755, 0.4575, 0.6811], ["Ga", 0.6204, 0.1919, 0.6581], ["O", 0.7487, 0.7994, 0.8508], ["O", 0.5048, 0.1461, 0.9102], ["O", 0.1281, 0.4693, 0.8452], ["Pr", 0.3642, 0.1511, 0.8689], ["O", 0.781, 0.1539, 0.6369], ["O", 0.8412, 0.9126, 0.6963], ["O", 0.0288, 0.5106, 0.6419], ["O", 0.5792, 0.3764, 0.8628], ["Pr", 0.8743, 0.1706, 0.7946], ["Ga", 0.7806, 0.7931, 0.812], ["Pr", 0.0902, 0.5412, 0.799], ["O", 0.3483, 0.7193, 0.6424], ["O", 0.4865, 0.0339, 0.8442], ["Pr", 0.521, 0.5709, 0.8526], ["O", 0.6266, 0.1176, 0.7848], ["O", 0.6805, 0.8238, 0.957], ["Pr", 0.5188, 0.3959, 0.7159], ["O", 0.7799, 0.9289, 0.7907], ["O", 0.0422, 0.1633, 0.8252], ["O", 0.0168, 0.0143, 0.6441], ["O", 0.3285, 0.2443, 0.9119], ["Ga", 0.1374, 0.8977, 0.8134], ["O", 0.0745, 0.2721, 0.8897], ["Pr", 0.6495, 0.966, 0.8623], ["O", 0.6644, 0.6498, 0.7417], ["O", 0.2886, 0.0396, 0.7953], ["O", 0.466, 0.4402, 0.9589], ["Pr", 0.2454, 0.2326, 0.7939]]}, "definitions": "The barrier for holes is the channel's valence edge less the insulator's, and that for electrons is the insulator's conduction edge less the channel's. By our own rule, the glass's valence edge passes over one filled level for every 20 anions, which in oxides usually puts it 0.2 to 0.7 eV under the highest, and with nitrogen can put it further. Its conduction edge passes over up to as many empty levels that are spread over fewer than ten atoms.", "run_times": ["r²SCAN and HSE06 on the channel's crystal in our DFT code (4 atoms): 11 s on 16 vCPUs (Intel Xeon).", "melt, quench and vibrations of the glass with PET-MAD, 6 runs (100 atoms): 1,234 to 2,004 s each on 4 vCPUs (AMD EPYC, Intel Xeon).", "r²SCAN relaxation of the glass in our DFT code, 6 runs (100 atoms): 270 to 1,003 s each on 16 vCPUs (AMD EPYC, Intel Xeon).", "levels of the glass in our DFT code, once with HSE06 and twice with dielectric-dependent PBE0, 6 runs (100 atoms): 258 to 734 s each on 16 vCPUs (AMD EPYC, Intel Xeon).", "melt and quench of the insulator on the channel with PET-MAD, 10 runs (277 atoms): 893 to 1,693 s each on 16 vCPUs (AMD EPYC, Intel Xeon).", "r²SCAN relaxation of the stack in our DFT code, 10 runs (367 atoms): 499 to 2,370 s each on 16 vCPUs (AMD EPYC, Intel Xeon)."]}